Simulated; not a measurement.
{"property": "core-level binding energies and their shifts (XPS)", "surface": "bare Si₀.₅Ge₀.₅(100), with buckled dimers (p(2×2))", "species": "Si2H6 (disilane), after a reaction on the surface. It is split into SiH3 (bonded to the surface's Si) and SiH3 (bonded to the surface's Ge). Within the adsorbate 1 Si–Si bond opened.", "structure_from": "r²SCAN+rVV10 in our DFT code relaxed it, after a search with a learned potential. That search was for the whole adsorbate and met this product on the way, so other products may lie lower, and the barrier to it wasn't calculated. In that functional it lies at -2.20 eV from the clean slab and the free adsorbate.", "series": ["Core levels of the products of the adsorption of Si2H6 on the bare (100) faces of group IV, changing the crystal", "Core levels of the products of the adsorption of Si2H6 on Si₀.₅Ge₀.₅(100), changing how the surface is ended"], "slab": "The slab was cut from the bulk crystal, with 7 atomic layers and an H-capped back. The lowest 2 layers and their H are held. Here its cell has 30 Si, 28 Ge and 22 H in all, on 1.22 nm², which makes 0.82 of the added species per nm². The alloy is one random arrangement, with each layer half Ge and every dimer Si–Ge, whereas Ge gathers at a real face.", "definition": "A binding energy is the energy that takes one electron out of that atom's core shell, with the other electrons relaxed and the nuclei held, as in the main line of an X-ray photoelectron spectrum (XPS). It counts from the clean face's vacuum level, with the substrate's own lines held where they are on the clean face, as spectra are aligned in practice. A measured spectrum counts from the sample's Fermi level, and so lies several eV lower, so it's the distances between the lines here, the substrate's included, that compare with one. A shift is this line less the other, so that a positive one is a higher binding energy. Its initial-state part is the change in the depth of the shell's Kohn–Sham level without a hole, and its final-state part is the rest, which is negative where the hole is better screened. Satellites, multiplets and vibrations are left out.", "method": "Plane-wave PAW DFT in VASP 6.6.1, in r²SCAN, HSE06 and PBEsol, all on that one structure, with a cutoff of 450 eV, real-space projectors, Gaussian smearing of 0.05 eV, a shifted 2×2 mesh, and the Coulomb kernel cut off across the vacuum. The PAW files are Si_GW, Ge_d and H. Each energy is the difference of two self-consistent total energies, with and without the hole (ΔSCF). The hole is spherical and has no spin, and the rest of the core is frozen. The runs have no spin. The electron leaves the slab. Our own classical correction turns the thin slab, with a hole in every cell, into a thick solid with one hole. It treats the hole as a charge in a layered dielectric (after Komsa and Pasquarello, Phys. Rev. Lett. 110, 095505, 2013), whose permittivity is the slab's own answer to a field in r²SCAN. With a hole the bands' fillings are held, with few or no empty bands, so VASP's warnings of too few bands and of their order are expected. The energy is minimised until a step gains under 3 meV, or for at most 16 steps (twice, if those still gain over 30), in PBEsol from the ground state's orbitals, and then in each other functional from the last one's. That aims at the state which grows out of the ground state, though where the hole pulls an empty level down, electrons can drift into it. Ge's 3d shell is in the valence, so a hole in its 3p shell stands in for one in 3d. HSE06 took one point of that mesh, plus r²SCAN's change from there to the whole mesh. Charges are Bader's, from critic2, and count the hole's own. They're only a rough guide to a shift, since a hole makes its atom's basin swell, and the border between two atoms of one element moves easily. So a species' gain of Bader electrons overstates what the hole draws from the slab, most of all where its atom is bonded to the surface. A bond here is a distance within about 0.4 Å of the sum of two covalent radii. For H that is 0.3 Å, so a line's fragment may be named without an H that bridges to the surface.", "scale": "The calculation gives only differences, so each functional is made to match one measured line of each element, which no shift depends on: Si 2p3/2 at 107.1 eV in SiH4 gas (our estimate from the 107.3 eV that Ozaki et al., 2016 give for Si 2p, which we take for the doublet's centre); Ge 3d5/2 at 36.85 eV in GeH4 gas (our estimate from the unresolved doublet's 36.9 eV in Perry and Jolly, 1973, on a later calibration).", "known_errors": "Our lab check was on bare and ended faces of Si, Ge, diamond and SiC, small organic molecules on Si and Ge, and bare III–V faces. r²SCAN missed 31 measured shifts between two lines of one element in one sample by 0.12 eV on average, or 25% of their mean size (HSE06 by 0.12 eV and PBEsol by 0.14 eV), and by 0.6 at most, and had the right sign in 24 of the 25 of 0.2 eV or more. It missed 6 distances between lines of unlike elements by 0.17 eV on average, or 0.06% (HSE06 by 0.16 eV and PBEsol by 0.24 eV), and by 0.3 at most. In a change of those from one species or surface to another it missed by 0.23 eV, or 25% of the changes' mean size. That met our own marks. It had no case like this one, with such a species on this sort of substrate, so these values' errors may be larger. On the molecules by which we chose the PAW files, r²SCAN's shifts differed on average from those of all-electron PySCF, whose whole core relaxes, by 0.18 eV for Si (7%; 6 molecules; 0.11 eV in the final-state part alone) and 0.04 eV for Ge (1%; 5 molecules; 0.10 eV in the final-state part alone). In tests on a few insulators and semiconductors, a line moved by 0.03 eV on average and 0.16 at most with the holes twice as far apart, at the same coverage (21 holes, in PBEsol); by 0.03 eV on average and 0.10 at most with a thicker slab (9 holes, in PBEsol); by 0.01 eV on average and 0.08 at most with a finer k-mesh (15 holes, in PBEsol); by 0.03 eV on average and 0.13 at most with a cutoff of 600 eV and exact projectors (9 holes, in r²SCAN). Between our thin slabs of one compound, the distance of the substrate's own lines from each other varies by up to about 0.4 eV (0.7 in SrTiO₃). No shift of a surface species from a free molecule was checked against measurements, and such a one also has the error of the face's vacuum level. The lines are for this coverage, and include the field of the species in the other cells. In three PBEsol tests outside metals, a quarter of the coverage moved a line by 0.14 to 0.37 eV, or 14 to 27% of the species' change to the vacuum level. A line also depends on its structure: bonds 0.02 Å shorter moved one molecule's Hf 4f by 0.22 eV.", "substrate": {"about": "Its own lines are of a hole on one atom near the clean slab's middle, which is only 4 Å under its outermost atoms, moved by their initial-state shifts to the mean of that element's atoms there.", "binding_energy_eV": {"Si 2p3/2": {"r²SCAN": 104.21, "HSE06": 104.23, "PBEsol": 104.29}, "Ge 3d5/2": {"r²SCAN": 33.92, "HSE06": 33.94, "PBEsol": 33.93}}, "standard_deviation_of_those_atoms'_levels_in_r²SCAN_eV": {"Si": 0.13, "Ge": 0.08}, "electronic_permittivity_in_the_slab's_middle_in_r²SCAN": 13.3, "change_of_the_vacuum_level_from_the_clean_face's_in_r²SCAN_eV": -0.11}, "lines": [{"line": "Si 2p3/2", "atom": "Si1", "which_is": "Si in SiH3, bonded to 3 H, and to Si of the surface", "atoms_like_it_with_itself": 1, "bond_lengths_ang": {"H": [1.49, 1.49, 1.49], "surface Si": [2.34]}, "height_over_the_clean_face's_outermost_heavy_atom_ang": 1.7, "binding_energy_eV": {"r²SCAN": 104.8, "HSE06": 104.79, "PBEsol": 104.77}, "shifts": [{"from": "the substrate's own line", "eV": {"r²SCAN": 0.59, "HSE06": 0.57, "PBEsol": 0.48}, "initial-state_part_in_r²SCAN_eV": -0.61, "final-state_part_in_r²SCAN_eV": 1.2}, {"from": "free Si2H6's Si bonded to 3 H and Si", "eV": {"r²SCAN": -1.78, "HSE06": -1.8, "PBEsol": -1.85}, "initial-state_part_in_r²SCAN_eV": 0.24, "final-state_part_in_r²SCAN_eV": -2.02}], "in_r²SCAN": {"bader_charge_without_and_with_the_hole_e": [1.96, 0.9], "species'_gain_of_bader_electrons_with_the_hole": 0.83, "correction_for_the_hole's_images_already_included_eV": 2.63}}, {"line": "Si 2p3/2", "atom": "Si2", "which_is": "Si in SiH3, bonded to 3 H, and to Ge of the surface", "atoms_like_it_with_itself": 1, "bond_lengths_ang": {"H": [1.48, 1.48, 1.49], "surface Ge": [2.37]}, "height_over_the_clean_face's_outermost_heavy_atom_ang": 1.7, "binding_energy_eV": {"r²SCAN": 105.11, "HSE06": 105.1, "PBEsol": 105.04}, "shifts": [{"from": "the substrate's own line", "eV": {"r²SCAN": 0.9, "HSE06": 0.88, "PBEsol": 0.75}, "initial-state_part_in_r²SCAN_eV": -0.27, "final-state_part_in_r²SCAN_eV": 1.17}, {"from": "free Si2H6's Si bonded to 3 H and Si", "eV": {"r²SCAN": -1.47, "HSE06": -1.49, "PBEsol": -1.58}, "initial-state_part_in_r²SCAN_eV": 0.58, "final-state_part_in_r²SCAN_eV": -2.05}], "in_r²SCAN": {"bader_charge_without_and_with_the_hole_e": [2.08, 1.1], "species'_gain_of_bader_electrons_with_the_hole": 0.7, "correction_for_the_hole's_images_already_included_eV": 2.66}}, {"line": "Ge 3d5/2", "atom": "Ge3", "which_is": "surface Ge bonded to 2 Si and Ge, and to Si of the species", "atoms_like_it_with_itself": 1, "bond_lengths_ang": {"Si": [2.42, 2.46], "Ge": [2.46], "species Si": [2.37]}, "height_over_the_clean_face's_outermost_heavy_atom_ang": -0.4, "binding_energy_eV": {"r²SCAN": 34.03, "HSE06": 34.08, "PBEsol": 34.03}, "shifts": [{"from": "the substrate's own line", "eV": {"r²SCAN": 0.11, "HSE06": 0.14, "PBEsol": 0.11}, "initial-state_part_in_r²SCAN_eV": 0.03, "final-state_part_in_r²SCAN_eV": 0.08}], "in_r²SCAN": {"bader_charge_without_and_with_the_hole_e": [-0.31, -0.97], "correction_for_the_hole's_images_already_included_eV": 2.35}}, {"line": "Si 2p3/2", "atom": "Si4", "which_is": "surface Si bonded to 2 Si and Ge, and to Si of the species", "atoms_like_it_with_itself": 1, "bond_lengths_ang": {"Si": [2.37, 2.37], "Ge": [2.46], "species Si": [2.34]}, "height_over_the_clean_face's_outermost_heavy_atom_ang": -0.5, "binding_energy_eV": {"r²SCAN": 104.08, "HSE06": 104.12, "PBEsol": 104.19}, "shifts": [{"from": "the substrate's own line", "eV": {"r²SCAN": -0.13, "HSE06": -0.11, "PBEsol": -0.11}, "initial-state_part_in_r²SCAN_eV": -0.29, "final-state_part_in_r²SCAN_eV": 0.16}], "in_r²SCAN": {"bader_charge_without_and_with_the_hole_e": [-0.01, -1.29], "correction_for_the_hole's_images_already_included_eV": 2.36}}], "agreement_of_the_functionals": {"shifts_whose_sign_they_agree_on": 6, "shifts_whose_sign_they_disagree_on": 0, "their_mean_span": "0.08 eV, or 10% of the shifts' mean size"}, "clean_face's_top_atoms'_binding_energies_in_r²SCAN_eV": ["Ge bonded to Si and 2 Ge, 0.0 Å deep: 33.40", "Si bonded to 3 Ge, 0.9 Å deep: 104.36", "Ge bonded to 2 Si and Ge, 0.0 Å deep: 33.38", "Ge bonded to 3 Si, 0.1 Å deep: 33.32", "Si bonded to Si and 2 Ge, 0.9 Å deep: 104.31", "Si bonded to 2 Si and Ge, 0.9 Å deep: 104.28", "Ge bonded to Si and 3 Ge, 1.5 Å deep: 33.81", "Si bonded to Si and 3 Ge, 1.6 Å deep: 104.17"], "structure": {"about": "In Å, with z along the outward normal. The atoms with lines are numbered, and the rest of the species and the slab's nearest atoms follow.", "cell_ang": [[11.067, 0.0, 0.0], [0.0, 11.067, 0.0], [0.0, 0.0, 23.0]], "atoms": ["Si1 0.00 0.00 0.00", "Si2 3.05 -2.90 0.03", "Ge3 2.29 -2.26 -2.13", "Si4 0.49 -0.59 -2.21", "H -0.86 1.21 0.02", "H 1.25 0.28 0.76", "H -0.72 -1.11 0.67", "H 3.71 -1.75 0.69", "H 4.04 -4.01 -0.13", "H 1.92 -3.38 0.86", "Si -1.30 -1.69 -3.31", "Si 1.54 1.17 -3.41", "Si 4.12 -1.43 -3.47", "Ge 1.39 -4.20 -3.33", "Ge -3.16 3.16 -1.71", "Si 2.77 -0.13 -4.93", "Ge -0.01 -2.87 -4.91"]}, "run_times": ["the ground state of a slab in VASP, in PBEsol and then r²SCAN, with its answer to a field (80 atoms): 721 s on 16 vCPUs (Intel Xeon).", "the ground state of a slab in VASP, in PBEsol and then r²SCAN and then HSE06 (80 atoms): 1,332 s on 16 vCPUs (AMD EPYC).", "a core hole of a slab in VASP, in PBEsol and then r²SCAN, 4 runs (80 atoms): 285 to 465 s each on 16 vCPUs (AMD EPYC, Intel Xeon).", "a core hole of a slab in VASP, in PBEsol and then r²SCAN and then HSE06, 4 runs (80 atoms): 646 to 844 s each on 16 vCPUs (AMD EPYC, Intel Xeon)."]}